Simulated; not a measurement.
{"film": "hydrogenated amorphous carbon (a-C:H) with 36% H", "guest": "Ni", "method": "Plane-wave PAW DFT in our DFT code, at Γ, in fixed periodic cells with one added atom of the guest. Many starts were proposed by a learned potential, and r²SCAN found every structure here, with a cutoff of 330 eV, coarse grids and a held total spin. Energies are single points at those structures, with a free spin and the program's search for lower electronic states, in r²SCAN, r²SCAN+rVV10 and PBEsol at 570 eV, and in HSE06 and DD-PBE0 at 510 eV. (The cutoffs are smooth, and the program's warnings quote their upper ends, 10% higher.) Another method may prefer another site, spin or path than r²SCAN's. DD-PBE0 is PBE0 with 1/ε∞ of exact exchange, here 0.27. A full shell with a wide gap was tested for a magnetic state only in r²SCAN. There is no spin–orbit coupling, and no thermal or zero-point term. A cell's highest filled and lowest empty Kohn–Sham levels are given where they lie at the guest, shifted for its images, which can put them outside the gap.", "cells": "The film is modelled by 5 periodic cells, with no surface, which were chosen from 12 for a low energy and a wide gap. Each was built from chosen groups, with no dangling bond, by Wooten, Winer and Weaire's bond switching on our own rough springs, at a chosen 1.75 g/cm³, so its chemistry is assumed, and a deposited film has more defects. The learned potential PET-MAD-S 1.6 then relaxed each, with or without a brief anneal, and kept whichever of 20 or more local disturbances lowered it, and r²SCAN+rVV10 relaxed it to zero stress. This record uses 2 of them.", "check_against_measurements": "We found no measured energy of solution or charge level to check these against. Ten ions' bonds in silica, two silicate glasses and As₂Se₃ were a mean of 3.7% from those in X-ray absorption, and mostly too long, which missed our mark of 3%. The measured ions have compensating charges nearby, which these lack, and six are in a glass of another composition.", "known_errors": "Cells scatter by a median 0.14 eV, and in 10 trials another seed's first search moved the stablest energy by a mean of 0.15 eV (each about 6% of a typical one), and at worst by 0.65 eV. In cells four times as large, 9 energies at charge +1 moved by a mean of 0.02 eV (about 1%), 16 at +2 by 0.10 eV (2%), and 10 at higher charges by 0.25 eV (5%), and at worst by 0.53 eV. About a tenth of charged sites have a potential that is centred away from the guest, and can be further off. VASP's r²SCAN, at the same structures, differed from 21 energies of solution by a mean of 0.04 eV (1.5%). A search twice as hard found a site over 0.1 eV lower for 16 of 81 charges, and ended that much higher for 3. Real films have rarer and deeper sites, and other defects, than a few small cells do, and their density may differ.", "film_alone": {"atoms_in_a_cell": {"C": 96, "H": 54}, "density_g_per_cm3": 1.75, "r²SCAN_permittivity_at_Γ_as_a_median_of_three_cells": {"static": 3.82, "optical": 3.73}, "gap_at_Γ_eV": {"r²SCAN": 2.42, "r²SCAN+rVV10": 2.41, "PBEsol": 2.22, "HSE06": 3.15, "DD-PBE0": 4.03}}, "definitions": "An energy of solution is that of moving one atom from its own crystal (ferromagnetic fcc Ni, relaxed in each semilocal method on a dense mesh), or from the vacuum, to the lowest site found in a cell. Any electrons go to or from the middle of that method's gap. A real contact sets another Fermi level, and each eV higher adds the charge × 1 eV, so a negative energy needn't mean that the metal dissolves. A charge is the whole cell's, and needn't be the guest's oxidation state. Its images are corrected by Kumagai and Oba's scheme. Charges from −1 to +2 were tried. A learned potential relaxed over 100 starts in a cell, in its voids and its bonds, and at each charge r²SCAN relaxed the lowest few and some others. The guest replaces no atom, so a slow reaction with the film could end lower. A charge has values only if r²SCAN leaves no loose electron, hole or spin in the film in at least half of the cells, though the film's own bonds may take up or give a pair of electrons. A level under 0 or over the gap lies in a band. Two of the film's atoms count as bonded up to 0.33 Å over their covalent radii's sum, unless both are Si, Ge, B or P and they share two or more N, O or C neighbours. A bond is listed as broken or made only if their distance also changes by over 0.5 Å, and a metal's contacts with metals, Si or Ge aren't listed.", "stablest_charge_at_mid-gap": {"r²SCAN": "0", "r²SCAN+rVV10": "0", "PBEsol": "0", "HSE06": "0", "DD-PBE0": "0"}, "its_mean_energy_of_solution_eV": {"from_its_crystal": {"r²SCAN": 0.99, "r²SCAN+rVV10": 0.95, "PBEsol": 0.83}, "from_the_free_atom": {"r²SCAN": -3.6, "r²SCAN+rVV10": -3.9, "PBEsol": -4.63, "HSE06": -2.51, "DD-PBE0": -2.43}}, "references'_moments_μB": {"the_free_atom": 2.0, "an_atom_of_its_crystal": {"r²SCAN": 0.7, "r²SCAN+rVV10": 0.7, "PBEsol": 0.6}}, "mean_charge_levels_over_the_valence_edge_eV": {"r²SCAN": {"+2/+1": -1.45, "+1/0": 0.1, "0/−1": 2.4}, "r²SCAN+rVV10": {"+2/+1": -1.45, "+1/0": 0.11, "0/−1": 2.37}, "PBEsol": {"+2/+1": -1.31, "+1/0": -0.08, "0/−1": 2.28}, "HSE06": {"+2/+1": -1.37, "+1/0": 0.63, "0/−1": 2.95}, "DD-PBE0": {"+2/+1": -1.0, "+1/0": 1.12, "0/−1": 3.41}}, "methods_agree_on": {"the_stablest_charge": true, "the_sign_from_its_crystal": true, "the_sign_from_the_free_atom": true}, "by_charge": {"−1": {"mean_from_its_crystal_eV": {"r²SCAN": 2.18, "r²SCAN+rVV10": 2.11, "PBEsol": 2.0}, "mean_from_the_free_atom_eV": {"r²SCAN": -2.41, "r²SCAN+rVV10": -2.74, "PBEsol": -3.46, "HSE06": -1.14, "DD-PBE0": -1.03}, "r²SCAN_lowest_sites": {"cell 1": {"from_its_crystal_eV": 2.33, "charge_correction_in_that_eV": 0.47, "film's_bonds_changed": "none", "neighbours_Å": "C 1.87, C 1.94, C 1.95, C 2.00", "guest's_Bader_charge_e": 0.3, "cell's_moment_μB": 1.0, "guest's_Hirshfeld_moment_μB": 0.38, "atoms_within_3.6_Å_of_the_guest_xyz": "C 0.26 -1.71 0.72; C 0.39 0.50 -1.84; C 1.06 -0.72 -1.47; C -0.58 -1.00 1.63; H 1.29 -1.90 1.06; H -1.65 -1.22 1.57; H 1.00 1.38 -1.97; H 0.85 2.44 0.50; C 0.22 -1.95 -1.83; C -0.17 -2.66 -0.43; C -0.71 0.25 -2.89; H -1.68 2.47 0.20; C 2.55 -0.89 -1.33; H 1.02 -0.44 2.87; C -0.06 -0.66 3.02; H 2.78 -1.33 -0.37; C -2.72 -0.18 -1.67; C -0.94 -1.33 -2.75; C -2.21 -1.42 -1.94; H 3.03 0.10 -1.31; H -2.22 0.53 2.39; C -2.06 0.79 -2.51; C -1.59 -3.11 -0.41; C 0.73 3.30 1.18; H 0.37 2.88 2.12"}, "cell 2": {"from_its_crystal_eV": 2.03, "charge_correction_in_that_eV": 0.46, "film's_bonds_changed": "none", "neighbours_Å": "C 1.95, C 2.01, C 2.04, C 2.12, H 2.13, C 2.19", "guest's_Bader_charge_e": 0.44, "cell's_moment_μB": 1.0, "guest's_Hirshfeld_moment_μB": 0.31, "highest_filled_level": {"over_the_film's_valence_edge_eV": 2.5, "share_on_the_guest": 0.2}, "lowest_empty_level": {"over_the_film's_valence_edge_eV": 3.03, "share_on_the_guest": 0.23}, "atoms_within_3.6_Å_of_the_guest_xyz": "C 0.77 -1.67 0.64; C 0.33 1.25 -1.54; C 0.46 1.97 -0.29; C -0.39 -2.08 -0.09; H -1.32 -0.66 1.54; C 2.02 -0.22 -0.83; C 1.35 0.31 -2.02; C 2.45 0.70 0.08; C 1.97 -1.75 -0.34; H -2.59 -0.48 -0.57; C 1.90 2.12 0.22; C 0.05 -2.51 -1.40; C -1.55 -1.66 1.95; C -1.53 -2.60 0.78; H -1.27 -0.24 -2.84; C 0.93 -2.15 2.07; C 2.87 0.27 1.33; C -0.66 1.80 -2.55; C -0.50 3.18 -0.18; C 1.40 -2.53 -1.50; H -0.40 2.72 1.86; C -1.88 2.75 -0.65; C -1.95 2.23 -1.87; C -3.16 -1.39 -0.75; C -0.39 -1.98 2.91; H -0.61 -2.68 -2.23"}}}, "0": {"mean_from_its_crystal_eV": {"r²SCAN": 0.99, "r²SCAN+rVV10": 0.95, "PBEsol": 0.83}, "mean_from_the_free_atom_eV": {"r²SCAN": -3.6, "r²SCAN+rVV10": -3.9, "PBEsol": -4.63, "HSE06": -2.51, "DD-PBE0": -2.43}, "r²SCAN_lowest_sites": {"cell 1": {"from_its_crystal_eV": 1.04, "film's_bonds_changed": "none", "neighbours_Å": "C 1.89, C 1.97, C 1.98, C 2.03", "guest's_Bader_charge_e": 0.42, "cell's_moment_μB": 0, "highest_filled_level": {"over_the_film's_valence_edge_eV": 0.5, "share_on_the_guest": 0.79}, "lowest_empty_level": {"over_the_film's_valence_edge_eV": 2.24, "share_on_the_guest": 0.28}, "atoms_within_3.6_Å_of_the_guest_xyz": "C 0.23 -1.73 0.73; C 0.41 0.46 -1.87; C 1.05 -0.73 -1.50; C -0.58 -1.04 1.65; H 1.28 -1.87 1.03; H -1.66 -1.20 1.56; H 0.99 1.38 -1.95; H 0.87 2.45 0.45; C 0.21 -1.96 -1.83; C -0.18 -2.67 -0.42; C -0.73 0.23 -2.88; C 2.53 -0.91 -1.31; H -1.71 2.47 0.22; H 2.72 -1.39 -0.35; H 1.01 -0.45 2.88; C -0.06 -0.67 3.03; C -0.96 -1.34 -2.75; C -2.75 -0.20 -1.68; H 3.02 0.06 -1.25; C -2.23 -1.43 -1.93; H -2.25 0.51 2.41; C -2.08 0.78 -2.50; H 0.36 2.82 2.09; C -1.61 -3.12 -0.40; C 0.72 3.28 1.17"}, "cell 2": {"from_its_crystal_eV": 0.93, "film's_bonds_changed": "none", "neighbours_Å": "C 1.91, H 1.93, C 1.99, C 2.00, C 2.03, H 2.14, C 2.53", "guest's_Bader_charge_e": 0.54, "cell's_moment_μB": 0, "highest_filled_level": {"over_the_film's_valence_edge_eV": 0.46, "share_on_the_guest": 0.68}, "lowest_empty_level": {"over_the_film's_valence_edge_eV": 1.94, "share_on_the_guest": 0.23}, "atoms_within_3.6_Å_of_the_guest_xyz": "C -1.78 -0.55 -0.41; H 0.41 -0.21 -1.87; C 0.68 1.80 -0.47; C -0.72 1.82 -0.39; C -1.01 -1.73 -0.33; H 2.12 -0.18 0.23; H 0.35 -1.81 1.57; H -2.05 -0.17 -1.39; C -0.54 -0.16 2.47; H -1.39 1.81 -1.24; H 1.17 1.82 -1.44; C -1.10 2.22 0.95; C 0.58 -1.21 -2.32; C -0.45 -2.14 -1.67; C -2.71 -0.32 0.73; C -2.07 0.26 2.09; C 1.21 2.65 0.67; C 0.40 0.73 2.89; C -0.23 -1.70 2.49; C 0.02 2.60 1.62; C 3.00 -0.13 0.90; C 2.03 -1.52 -1.90; C -1.53 -2.84 0.70; C -2.28 1.79 1.78; H -3.07 -1.30 0.97; H 2.17 -2.45 -1.35; C 2.81 0.86 1.99; H 3.13 -1.14 1.32"}}}, "+1": {"mean_from_its_crystal_eV": {"r²SCAN": 2.1, "r²SCAN+rVV10": 2.04, "PBEsol": 2.01}, "mean_from_the_free_atom_eV": {"r²SCAN": -2.49, "r²SCAN+rVV10": -2.81, "PBEsol": -3.45, "HSE06": -1.56, "DD-PBE0": -1.53}, "r²SCAN_lowest_sites": {"cell 1": {"from_its_crystal_eV": 2.35, "charge_correction_in_that_eV": 0.43, "film's_bonds_changed": "none", "neighbours_Å": "C 1.87, C 1.95, C 2.00, C 2.05, C 2.11, C 2.15", "guest's_Bader_charge_e": 0.66, "cell's_moment_μB": 1.0, "guest's_Hirshfeld_moment_μB": 0.62, "lowest_empty_level": {"over_the_film's_valence_edge_eV": -0.33, "share_on_the_guest": 0.53}, "atoms_within_3.6_Å_of_the_guest_xyz": "C -0.97 -1.12 -1.14; C 0.75 0.04 1.80; C 1.44 1.00 0.97; C 0.25 -0.93 -1.81; C 0.63 1.98 0.40; C 1.12 -1.24 1.34; H -1.85 -0.53 -1.37; H -0.11 1.01 -2.36; C -0.35 0.48 2.62; C 2.42 -1.18 0.57; C 2.71 0.40 0.45; C -1.17 -2.53 -0.65; C -0.46 2.56 1.25; H 0.45 2.33 -1.70; C 0.23 0.14 -2.92; C 1.15 -2.17 -1.61; C 1.01 2.73 -0.86; H -1.51 2.63 -0.69; C -0.82 1.74 2.47; C 2.90 1.00 -0.92; C -1.47 -2.74 0.83; C -1.70 2.79 0.37; C 2.51 -1.97 -0.80; C 0.78 -2.51 2.02; C 0.17 -3.23 -0.96; H -3.25 -0.81 0.46; H -0.73 -0.18 3.40"}, "cell 2": {"from_its_crystal_eV": 1.85, "charge_correction_in_that_eV": 0.44, "film's_bonds_changed": "none", "neighbours_Å": "C 2.01, C 2.08, C 2.08, C 2.10, H 2.15, C 2.23", "guest's_Bader_charge_e": 0.61, "cell's_moment_μB": 1.0, "guest's_Hirshfeld_moment_μB": 0.64, "lowest_empty_level": {"over_the_film's_valence_edge_eV": -0.29, "share_on_the_guest": 0.4}, "atoms_within_3.6_Å_of_the_guest_xyz": "C 0.68 -1.81 0.56; C 1.86 -0.29 -0.89; C 0.37 2.01 -0.43; C 0.26 1.29 -1.64; H -1.41 -0.67 1.47; C -0.46 -2.17 -0.15; C 2.25 0.63 0.06; C 1.25 0.28 -2.10; C 1.87 -1.83 -0.41; C 1.78 2.07 0.16; H -2.70 -0.49 -0.65; C -0.05 -2.54 -1.49; C -1.64 -1.68 1.88; C 2.74 0.21 1.28; C 0.83 -2.19 2.02; C -1.63 -2.63 0.71; H -1.38 -0.27 -2.91; C -0.61 3.18 -0.27; C -0.77 1.78 -2.62; H -0.50 2.69 1.78; C 1.29 -2.55 -1.59; C -1.99 2.73 -0.72; C 1.97 2.35 1.67; C -0.48 -2.01 2.84; C 2.53 1.17 2.23; C -2.06 2.20 -1.94"}}}, "+2": {"mean_from_its_crystal_eV": {"r²SCAN": 4.76, "r²SCAN+rVV10": 4.69, "PBEsol": 4.43}, "mean_from_the_free_atom_eV": {"r²SCAN": 0.16, "r²SCAN+rVV10": -0.16, "PBEsol": -1.03, "HSE06": 1.39, "DD-PBE0": 1.48}, "r²SCAN_lowest_sites": {"cell 1": {"from_its_crystal_eV": 5.07, "charge_correction_in_that_eV": 1.51, "film's_bonds_changed": "none", "neighbours_Å": "C 1.87, C 1.96, C 2.00, C 2.05, C 2.11, C 2.16", "guest's_Bader_charge_e": 0.68, "cell's_moment_μB": 0.0, "guest's_Hirshfeld_moment_μB": 0.61, "atoms_within_3.6_Å_of_the_guest_xyz": "C -0.96 -1.13 -1.15; C 0.77 0.03 1.80; C 1.45 0.99 0.97; C 0.27 -0.93 -1.81; C 0.65 1.97 0.40; C 1.14 -1.25 1.35; H -1.84 -0.53 -1.38; H -0.07 1.01 -2.38; C -0.34 0.47 2.61; C 2.44 -1.18 0.57; C 2.73 0.39 0.45; C -1.15 -2.54 -0.66; C -0.44 2.56 1.24; H 0.47 2.33 -1.71; C 1.17 -2.16 -1.60; C 0.26 0.14 -2.93; C 1.04 2.72 -0.87; H -1.48 2.61 -0.69; C -0.80 1.73 2.47; C -1.44 -2.74 0.82; C 2.92 0.99 -0.93; C -1.67 2.78 0.37; C 2.52 -1.98 -0.80; C 0.81 -2.52 2.02; H -3.22 -0.82 0.43; C 0.19 -3.24 -0.97; H -0.72 -0.19 3.39"}, "cell 2": {"from_its_crystal_eV": 4.44, "charge_correction_in_that_eV": 1.71, "film's_bonds_changed": "none", "neighbours_Å": "C 1.98, C 2.00, C 2.03, C 2.06, C 2.11", "guest's_Bader_charge_e": 0.68, "cell's_moment_μB": 0, "lowest_empty_level": {"over_the_film's_valence_edge_eV": -1.75, "share_on_the_guest": 0.3}, "atoms_within_3.6_Å_of_the_guest_xyz": "C -1.01 1.67 0.30; C -0.65 1.54 -1.10; C -0.49 -0.63 1.87; C 0.75 1.52 -1.18; C -1.63 -0.98 -0.91; C 0.19 2.00 0.99; C 0.51 0.30 2.21; H 2.21 -0.56 -0.42; H 0.47 -0.65 -2.38; H 0.44 -2.28 1.05; C -2.03 -0.19 1.53; H -1.73 -0.47 -1.86; C 1.33 2.24 0.02; C -1.03 -2.21 -0.94; H -1.34 1.44 -1.92; C -2.64 -0.77 0.18; H 1.28 1.31 -2.10; C -2.21 1.34 1.16; C -0.18 -2.17 1.94; C 0.29 1.82 2.48; C 3.09 -0.54 0.25; C 1.95 0.03 2.49; C 2.93 0.45 1.35; C 0.66 -1.63 -2.84; C 2.64 1.91 0.81; C -0.35 -2.58 -2.21; H -3.01 -1.75 0.38"}}}}, "doubts": ["Some of these results are doubtful; see the notes after them."], "notes_on_the_results": {"doubts": ["At charge +2 in cell 1, in r²SCAN, r²SCAN+rVV10, PBEsol, HSE06 and DD-PBE0, a hole lies in the film, or in a new bond between its anions.", "At charge +2 in cell 1, the state in r²SCAN, r²SCAN+rVV10, PBEsol, HSE06 and DD-PBE0 has a moment of about 0 μB, but the structure was found with 2.", "At charge +2 in cell 2, the state in HSE06 and DD-PBE0 has opposite spins on different atoms, but the structure was found without spin.", "At charge +2 in cell 2, the program questions the state or energy in HSE06 and DD-PBE0 (gap_may_close)."]}, "run_times": ["the guest's starting places, by geometry alone, 2 runs: 19 to 23 s each on 4 vCPUs (AMD EPYC, Intel Xeon).", "relaxations with a learned potential, and not DFT, 16 runs (151 atoms): 7 to 51 s each on one shared H100.", "relaxations at each charge, in r²SCAN at the searches' cutoff, in our DFT code, 2 runs (151 atoms): 129 to 162 s each on one H100.", "single points in r²SCAN, then r²SCAN+rVV10, then PBEsol, with the search for lower states, in our DFT code, 10 runs (150 to 151 atoms): 64 to 280 s each on 8 vCPUs (AMD EPYC, AMD EPYC 9755).", "single points in HSE06, then DD-PBE0, with the search for lower states, in our DFT code, 2 runs (150 atoms): 14 s each on one H200.", "single points in HSE06, then DD-PBE0, with the search for lower states, in our DFT code, 8 runs (151 atoms): 22 to 36 s each on one H100.", "relaxations of the film with the guest taken out, in r²SCAN at the searches' cutoff, in our DFT code, 2 runs (150 atoms): 144 to 156 s each on 4 vCPUs (AMD EPYC 9755).", "the free atom in r²SCAN, in our DFT code (1 atoms): 366 s on 8 vCPUs (AMD EPYC).", "the free atom in r²SCAN+rVV10, in our DFT code (1 atoms): 402 s on 8 vCPUs (AMD EPYC).", "the free atom in PBEsol, in our DFT code (1 atoms): 344 s on 8 vCPUs (AMD EPYC).", "the free atom in HSE06, in our DFT code (1 atoms): 171 s on 8 vCPUs (AMD EPYC).", "the free atom in DD-PBE0, in our DFT code (1 atoms): 1,091 s on 8 vCPUs (AMD EPYC).", "the guest's own crystal, relaxed in r²SCAN, in our DFT code (1 atoms): 9 s on 8 vCPUs (AMD EPYC).", "the guest's own crystal, relaxed in r²SCAN+rVV10, in our DFT code (1 atoms): 8 s on 8 vCPUs (AMD EPYC).", "the guest's own crystal, relaxed in PBEsol, in our DFT code (1 atoms): 8 s on 8 vCPUs (AMD EPYC)."]}